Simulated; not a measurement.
{"formula": "Sr2FeO3F", "space_group": "P4/nmm", "property": "a calculation that gave no result", "of": {"calculation": "spin-polarised G₀W₀", "settings": {"start": "r²SCAN"}}, "method": {"name": "spin-polarised G₀W₀, for the crystal as relaxed in r²SCAN+U (U = 2.5 eV on Fe)", "program": "VASP 6.6.1"}, "notes": ["The remaining notes are on the crystal's structure and ground state.", "In our tests on oxides, the gap in r²SCAN with a U missed measured ones by 0.5 eV on average, and was about as often too wide as too narrow.", "r²SCAN+U can choose the wrong magnetic order, or give one to a crystal that really has none."], "structure": {"origin_choice": 2, "cell": {"a": 3.865, "c": 13.154}, "sites": [["Sr", "2c", 0.25, 0.25, 0.1045], ["Sr", "2c", 0.25, 0.25, 0.3771], ["Fe", "2c", 0.25, 0.25, 0.7719], ["O", "2c", 0.25, 0.25, 0.9174], ["O", "4f", 0.75, 0.25, 0.2544], ["F", "2c", 0.25, 0.25, 0.5658]], "relaxed_in": "r²SCAN+U (U = 2.5 eV on Fe)", "starting_structure": "a measured one from the Crystallography Open Database"}, "ground_state": {"method": "r²SCAN+U", "program": "our DFT code", "energy_above_hull_meV_per_atom": 3, "magnetic_order": "antiferromagnetic"}, "notes_on_the_results": {"notes": ["In so large a cell the basis's effect is found with parallel spins, and with those r²SCAN+U left no gap."]}, "run_times": {"this_calculation": ["VASP, ground state for G₀W₀, unfinished, 2 runs (14 atoms, 4 k-points): 88 s to 1.8 min each on 16 vCPUs (AMD EPYC)."]}}